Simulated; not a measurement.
{"formula": "Ca2CuIrO6", "space_group": "P-1", "property": "magnetic ground state among collinear orders", "method": {"name": "r²SCAN", "program": "dft", "known_error": "On insulators without a U in our tests, it told rightly whether a magnet has a net moment or is an antiferromagnet in 124 of 135, missed measured ordered moments by 0.4 μB on average, and gave an order to 9 of 22 that really have none. Its competing phases and elements may have used any of our builds. Put on one zero, their energies agreed within 0.13 meV per atom in nine of ten, but about one magnetic run in fifty ended in another state."}, "notes": ["The moments are spins alone, and a site's is that within a sphere whose radius is about 0.4 of its atom's shortest bond. That holds only a third to three quarters of a 4d or 5d ion's spin.", "A label such as O1 counts that element's sites, in the structure's order.", "The values with spin–orbit coupling rest on a further run, with no atom moved and the spins started along c. All the others leave it out.", "With spin–orbit coupling a gap in r²SCAN is usually too narrow, so it needn't be nearer the real one than the gap without.", "The magnetic orders were compared without spin–orbit coupling, which is strong on Ir, and can change which is lowest."], "caution": "Some of these results are doubtful; see the notes after them.", "values": {"magnetic_order": "antiferromagnetic", "kind_of_order_is_decided_in_this_method": true, "net_moment_μB_per_formula_unit": 0.0, "site_moments_μB": {"Cu": [0.55, -0.55], "Ir": [1.05, -1.05], "O1": [0.1, -0.1], "O2": [0.19, -0.19], "O3": [0.07, -0.07]}, "with_spin_orbit": {"sizes_of_spin_moments_μB": {"Cu": 0.55, "Ir": 0.98, "O": {"from": 0.06, "to": 0.18}}}, "without_it_on_the_same_k_points": {"sizes_of_spin_moments_μB": {"Cu": 0.55, "Ir": 1.05, "O": {"from": 0.07, "to": 0.19}}}, "list_of_orders": [{"order": "the ground state's order (spins opposed in all of the Cu–Ir pairs at 3.70 Å and none at 4.26 Å)", "energy_meV_per_magnetic_atom": -13.6}, {"order": "spins opposed in half of the Cu–Ir pairs at 3.70 Å, half at 4.26 Å and all of the Cu–Cu pairs at 5.21 Å", "energy_meV_per_magnetic_atom": -0.8}, {"order": "Cu opposed to Ir (spins opposed in all of the Cu–Ir pairs at 3.70 Å and all at 4.26 Å)", "energy_meV_per_magnetic_atom": 0}]}, "structure": {"cell": {"a": 5.217, "b": 5.275, "c": 5.585, "alpha": 118.13, "beta": 116.99, "gamma": 89.98}, "sites": [["Ca", "2i", 0.2345, 0.7245, 0.459], ["Cu", "1a", 0, 0, 0], ["Ir", "1e", 0.5, 0.5, 0], ["O", "2i", 0.181, 0.6846, 0.9883], ["O", "2i", 0.2385, 0.2085, 0.5571], ["O", "2i", 0.3619, 0.2661, 0.1246]], "relaxed_in": "r²SCAN", "starting_structure": "a calculated one from the Alexandria database"}, "ground_state": {"method": "r²SCAN", "program": "dft", "energy_above_hull_meV_per_atom": 56}, "notes_on_the_results": {"notes": ["By their coarse meshes of k-points, the list's energies can be several meV off.", "Another structure of this formula, one from the Materials Project in space group P2_1/c, lies 28 meV per atom below the crystal.", "Spins are opposed in all of the Cu–Ir pairs at 3.71 Å and in none at 4.22 Å. The pairs that O bridges at over 140° are Cu–O–Ir at 3.71 Å (142 to 152°), all opposed; and Cu–O–Ir at 4.22 Å (157°), all parallel.", "This is the lowest state found from 13 collinear starts. The list's distances and energies, per Cu or Ir atom, are from rougher runs with fewer k-points, on the structure relaxed from parallel spins. With the two compared states relaxed and with the full k-points, this state lies 14.2 meV per Cu or Ir atom below the state that parallel spins led to. Some spins of a parallel start turned over by themselves, so there is no relaxed parallel state to compare with. The list leaves out further states, from +0.9 up.", "Without a U, the gap in r²SCAN of a compound with moments on an open d shell can be several times too narrow."]}}